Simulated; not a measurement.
{"material": "amorphous Zr₇₆Cu₂₄", "nominal_atomic_percent": {"Cu": 24.0, "Zr": 76.0}, "how_its_cells_were_made": "The learned potential PET-MAD-S 1.6 cooled 6 melts of about 100 atoms (starting temperature 1800 to 2100 K) at 14 to 42 K/ps, with its pressure corrected to DFT's, to 45% of their starting temperature, and then to 300 K in a few ps. VASP, in r²SCAN at one k-point, without spin, then relaxed each glass's atoms and volume at 0 K. So fast a quench leaves more disorder than a real glass has, and the composition may really crystallise or unmix.", "cell": "Number 5 of 6. One cell's values scatter about the glass's.", "atoms_in_the_cell": {"Cu": 24, "Zr": 76}, "structure": {"method": "A learned potential's quench, relaxed in r²SCAN by VASP.", "cubic_cell_side_angstrom": 12.704, "positions_angstrom": {"Cu": [[1.06, 10.5, 11.88], [4.4, 8.06, 12.36], [12.31, 2.5, 3.48], [0.31, 2.75, 1.14], [8.07, 2.44, 10.7], [6.38, 4.39, 3.2], [9.71, 8.24, 11.7], [12.2, 6.84, 8.66], [3.96, 4.17, 1.66], [0.11, 7.92, 5.32], [5.64, 6.06, 1.51], [9.32, 11.84, 2.12], [1.71, 0.25, 6.59], [3.62, 0.43, 8.33], [9.84, 4.14, 10.24], [0.31, 10.65, 6.31], [10.66, 6.81, 1.03], [2.85, 4.7, 6.99], [10.07, 1.33, 11.56], [7.0, 6.78, 8.8], [8.83, 0.95, 7.1], [11.88, 8.84, 0.02], [0.9, 5.94, 6.86], [10.79, 0.55, 3.76]], "Zr": [[1.15, 5.2, 0.78], [6.91, 2.71, 5.6], [4.12, 5.45, 11.87], [8.52, 5.07, 4.73], [1.59, 0.27, 1.14], [5.66, 1.67, 3.39], [9.62, 9.28, 1.61], [0.23, 7.73, 2.27], [1.15, 11.28, 8.79], [10.96, 5.84, 6.25], [10.27, 7.58, 4.0], [3.28, 7.04, 2.35], [12.42, 3.22, 11.25], [7.74, 0.89, 0.43], [8.23, 10.95, 7.06], [8.11, 12.43, 10.05], [7.74, 10.41, 12.34], [4.57, 9.5, 3.98], [6.0, 6.97, 4.34], [5.47, 11.37, 9.07], [3.94, 4.5, 4.48], [10.45, 2.81, 5.41], [8.41, 0.12, 4.51], [2.65, 2.73, 12.03], [12.58, 0.18, 11.22], [8.33, 6.2, 2.02], [8.68, 4.04, 7.7], [6.44, 11.58, 2.42], [2.88, 12.55, 10.98], [1.45, 8.43, 7.75], [1.51, 5.42, 9.9], [6.52, 4.42, 9.99], [5.79, 12.19, 5.74], [10.87, 10.56, 4.4], [3.26, 9.46, 10.0], [4.43, 1.16, 0.96], [6.1, 8.62, 10.38], [11.65, 6.18, 11.43], [3.79, 3.34, 8.99], [10.37, 11.22, 12.0], [10.94, 8.98, 7.16], [10.83, 11.55, 8.83], [7.85, 9.6, 4.21], [8.75, 2.64, 2.73], [1.03, 2.92, 5.93], [5.45, 1.5, 10.94], [1.12, 1.71, 8.88], [11.64, 0.33, 6.53], [5.69, 5.26, 6.95], [2.29, 2.57, 3.01], [9.52, 3.88, 0.07], [11.95, 4.13, 8.28], [4.04, 6.59, 9.07], [6.21, 8.67, 1.47], [6.37, 3.71, 0.48], [12.06, 9.05, 10.14], [3.19, 7.2, 5.62], [1.71, 7.71, 12.09], [1.64, 9.76, 4.09], [5.16, 11.23, 12.3], [7.54, 6.5, 11.94], [8.35, 7.58, 6.56], [10.48, 1.77, 9.05], [3.9, 1.84, 6.08], [11.08, 1.04, 1.28], [8.82, 9.41, 9.39], [0.93, 5.36, 4.12], [12.45, 10.84, 1.72], [6.44, 1.57, 8.17], [3.44, 12.35, 3.76], [11.08, 4.72, 2.69], [2.93, 10.01, 1.26], [0.62, 0.03, 4.18], [5.51, 8.73, 7.25], [3.24, 10.78, 6.65], [9.56, 6.51, 9.21]]}}, "density": {"method": "The volume that VASP's r²SCAN gave after the learned potential's quench.", "known_error": "Against 31 measured amorphous metals it was 3% high on average, and its root-mean-square error in a change was 9%.", "g_per_cm3": 6.85}, "resistivity": {"method": "Calculated by the Kubo–Greenwood formula, in r²SCAN without spin, by our plane-wave PAW DFT code, at 500 eV on a shifted 3×3×3 mesh. The formula's delta function is broadened to a half-width of 0.1 eV at 1/e of its height. The conductivity is averaged over the axes. The structure is VASP's relaxed one, with no thermal motion, so the temperature enters only by the Fermi function. Spin–orbit coupling, localisation beyond the cell, and a real sample's impurities, voids and surfaces are left out.", "known_error": "It narrowly missed our bar on 93 measured amorphous metals with under 40% of Mn, Fe and Co. It was about 10% low on average, and the root-mean-square error of the logarithm was 26% (32% among films), against 53% for one constant. By a split made afterwards, the 71 that are based on transition metals give 21% against 28%, with 83% of clearly different pairs in the right order, where our bar is 85%. All ten that measure over 300 µΩ cm came out at 0.4 to 0.7 of that. Only one of the 93 held nitrogen, and none was a boride or phosphide of an early transition metal.", "at_300_k_microohm_cm": 158.0, "at_other_broadenings_microohm_cm": {"0.05 eV": 161.0, "0.2 eV": 156.0, "0.4 eV": 151.0}, "notes_on_the_results": {"cautions": ["Among the checked alloys that were calculated at 100 to 200 µΩ cm, one constant did as well as this method (22%), so a small difference from another such alloy may not be real."]}}, "density_of_states": {"method": "Our sums over the same levels, in r²SCAN without spin, by our plane-wave PAW DFT code, each broadened by exp(−x²/s²) with s = 0.15 eV, and counting both spins.", "known_error": "It wasn't checked against measurements. A measured Sommerfeld coefficient is larger than the bare one, by the electrons' coupling to vibrations and spins.", "at_the_fermi_level_per_ev_and_atom": 1.0}, "run_times": ["r²SCAN ground state and Kubo–Greenwood sums in our DFT code (100 atoms): 413 s on 16 vCPUs (AMD EPYC)."]}